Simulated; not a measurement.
{"material": "amorphous Si₈₆La₁₄ oxynitride with 62% N", "family": "silicate glasses and oxynitrides", "design": {"base": "Si", "second": "La", "second_percent": 14, "third": null, "third_percent": 0, "fourth": null, "fourth_percent": 0, "nitrogen": 62}, "nominal_atomic_percent": {"La": 5.66, "N": 36.93, "O": 22.64, "Si": 34.77}, "method": "One cell of this glass, which learned potentials quenched from the melt and DFT then relaxed. One cell's values scatter about the glass's. Springs kept the hot anions from pairing. So fast a quench leaves more disorder than a real glass has, and the composition may really crystallise or unmix. VASP then calculated the cells in r²SCAN+rVV10 at one k-point, without spin. A cell counts as relaxed if no force is over 0.15 eV/Å. A learned potential proposes how the ions follow a strain or a field, and directions in which it slides are pinned. That can leave one cell's modulus a fifth too high. The moduli are Voigt's averages, an upper bound. Neighbours are counted within 1.32 times the cation's usual distance to its three nearest anions, and their means are over the cations. The mean bond length averages each kind of bond's median. The formation energy is from the elements' crystals and molecules, whose runs had their own cutoff and k-meshes, with no correction. The electrons' responses are plain r²SCAN's. The spectrum is of independent electrons on a finer mesh, with the empty bands raised by HSE06's shift. Tauc's line is fitted where α is 30,000 to 200,000 per cm, and no gap is given where it ends well below the cells' lowest transitions. The index is at 633 nm, from ε∞ in a finite field, with that spectrum's dispersion.", "check_against_measurements": {"summary": "Against measurements on dense films and bulk glasses of oxides and oxynitrides, this method's mean error, and its root-mean-square error in a change, were: density 1% low and 5% (45 cases); Young's modulus 18% low and 21% (29 cases); index 1% high and 3% (34 cases); dielectric constant κ 3% low and 37% (76 cases); Tauc gap 13% low and 23% (31 cases, and 1 with no value). Over amorphous materials of all sorts, they were 1% high and 2% for 50 bond lengths, and 1% high and 13% for 53 coordination numbers. No formation energy or thermal conductivity was compared.", "properties": {"density": {"bar": "met", "least_change_taken_as_resolved": "12%"}, "Young's modulus": {"bar": "missed, with an error in a change of 21% (23% among films), against a bar of 11% and 64% for predicting no change", "least_change_taken_as_resolved": "26%"}, "refractive index": {"bar": "missed, with an error in a change of 4.1% among films, against a bar of 3.5% and 19% for predicting no change", "least_change_taken_as_resolved": "7%"}, "dielectric constant κ": {"bar": "missed, with an error in a change of 37% (45% among films), against a bar of 15% and 90% for predicting no change", "least_change_taken_as_resolved": "45%"}, "Tauc gap": {"bar": "missed, with an error in a change of 23%, against a bar of 9% and 39% for predicting no change", "least_change_taken_as_resolved": "26%"}, "mean bond length": {"bar": "missed, with an error in a change of 2.7% among films, against a bar of 2% and 22% for predicting no change", "least_change_taken_as_resolved": "4%"}, "mean coordination number": {"bar": "missed, with an error in a change of 13% (15% among films), against a bar of 10% and 69% for predicting no change", "least_change_taken_as_resolved": "17%"}}}, "atoms_in_the_cell": {"La": 6, "N": 38, "O": 24, "Si": 36}, "density_g_per_cm3": 3.534, "youngs_modulus_gpa": 166.205, "mean_coordination": 4.548, "mean_bond_length_angstrom": 1.935, "formation_energy_ev_per_atom": -1.877, "bulk_modulus_gpa": 118.545, "shear_modulus_gpa": 65.625, "failures": [], "structure_from_the_learned_potential": {"cubic_cell_side_angstrom": 10.92, "positions_angstrom": {"La": [[4.671, 1.306, 4.254], [0.235, 8.411, 3.325], [6.103, 3.757, 7.66], [3.562, 0.798, 10.417], [5.579, 7.755, 6.846], [9.315, 1.317, 9.222]], "N": [[8.268, 6.567, 10.337], [8.523, 7.278, 7.252], [10.308, 5.934, 9.014], [8.605, 3.509, 3.54], [6.659, 6.018, 8.415], [1.532, 6.855, 5.321], [1.806, 7.132, 9.299], [4.857, 1.618, 8.343], [0.104, 8.228, 7.403], [9.715, 8.131, 1.363], [8.27, 5.877, 2.051], [2.219, 1.73, 8.564], [1.719, 4.501, 9.492], [2.864, 8.704, 7.243], [3.513, 10.667, 2.321], [2.515, 6.424, 2.856], [6.166, 3.498, 4.976], [4.853, 2.838, 0.423], [3.521, 0.361, 6.134], [5.497, 5.451, 2.715], [10.916, 3.086, 10.409], [1.303, 3.75, 2.151], [0.564, 10.536, 2.594], [3.889, 3.367, 3.533], [10.237, 5.258, 6.134], [7.048, 1.546, 10.068], [10.757, 2.858, 7.779], [3.872, 8.421, 4.841], [7.535, 3.616, 0.996], [1.683, 4.109, 4.945], [7.496, 0.95, 4.704], [9.958, 1.931, 1.757], [4.146, 5.562, 5.17], [10.686, 5.665, 3.5], [7.109, 1.47, 2.052], [5.903, 5.462, 0.185], [10.884, 5.696, 0.774], [7.487, 1.048, 7.526]], "O": [[3.235, 9.513, 9.866], [1.644, 1.407, 1.026], [5.939, 10.17, 8.991], [3.478, 5.432, 0.719], [7.982, 9.552, 10.486], [4.551, 7.958, 1.897], [3.701, 3.034, 6.486], [2.046, 1.599, 3.62], [5.519, 10.13, 0.663], [6.597, 9.666, 6.111], [8.524, 4.447, 8.05], [4.078, 6.994, 8.727], [10.006, 10.684, 0.332], [1.45, 9.474, 5.364], [6.05, 10.072, 3.123], [9.109, 10.158, 6.582], [8.109, 5.872, 4.704], [2.608, 5.312, 7.26], [10.353, 8.663, 9.71], [8.656, 3.018, 6.085], [5.905, 7.963, 10.278], [4.187, 4.587, 9.249], [8.83, 10.466, 2.762], [9.645, 7.924, 5.19]], "Si": [[3.107, 9.691, 5.809], [6.295, 0.852, 8.689], [6.462, 2.311, 0.548], [8.523, 6.056, 8.66], [2.848, 5.673, 8.854], [0.194, 7.432, 8.935], [5.051, 4.475, 4.067], [0.496, 2.632, 1.08], [0.215, 4.906, 10.159], [4.558, 4.42, 10.847], [8.952, 5.193, 3.437], [1.129, 2.976, 8.872], [3.01, 8.277, 8.914], [10.089, 0.228, 1.922], [3.103, 6.923, 4.521], [9.069, 6.475, 5.842], [6.562, 6.514, 10.009], [7.357, 0.172, 3.117], [7.611, 10.909, 6.228], [6.805, 5.088, 1.56], [2.237, 3.235, 3.521], [1.442, 8.177, 6.427], [3.452, 1.571, 7.387], [4.083, 6.349, 1.956], [0.592, 5.408, 5.037], [9.488, 9.133, 0.064], [8.424, 2.652, 2.079], [0.953, 5.416, 2.188], [1.996, 0.453, 2.422], [3.03, 4.447, 5.987], [7.692, 2.769, 4.816], [6.382, 9.463, 10.377], [9.707, 3.858, 7.024], [9.284, 6.577, 0.844], [9.529, 8.619, 6.738], [4.791, 9.587, 2.068]]}}, "structure_relaxed_by_dft": {"cubic_cell_side_angstrom": 10.906, "positions_angstrom": {"La": [[4.672, 1.304, 4.244], [0.265, 8.388, 3.325], [6.081, 3.738, 7.644], [3.556, 0.796, 10.419], [5.579, 7.774, 6.856], [9.319, 1.309, 9.178]], "N": [[8.252, 6.54, 10.327], [8.51, 7.279, 7.246], [10.292, 5.928, 9.002], [8.581, 3.517, 3.531], [6.656, 6.009, 8.392], [1.528, 6.851, 5.31], [1.794, 7.129, 9.294], [4.842, 1.61, 8.333], [0.104, 8.224, 7.396], [9.705, 8.128, 1.358], [8.257, 5.875, 2.052], [2.207, 1.711, 8.562], [1.718, 4.499, 9.486], [2.861, 8.703, 7.255], [3.509, 10.652, 2.307], [2.52, 6.413, 2.851], [6.152, 3.481, 4.969], [4.85, 2.824, 0.425], [3.539, 0.358, 6.121], [5.483, 5.443, 2.705], [10.903, 3.084, 10.399], [1.304, 3.748, 2.15], [0.571, 10.511, 2.587], [3.882, 3.367, 3.534], [10.215, 5.252, 6.131], [7.04, 1.536, 10.041], [10.744, 2.85, 7.771], [3.87, 8.417, 4.84], [7.537, 3.616, 0.975], [1.68, 4.104, 4.944], [7.491, 0.95, 4.692], [9.953, 1.928, 1.775], [4.143, 5.553, 5.173], [10.674, 5.67, 3.499], [7.099, 1.471, 2.049], [5.883, 5.45, 0.183], [10.868, 5.69, 0.78], [7.475, 1.055, 7.508]], "O": [[3.257, 9.489, 9.89], [1.643, 1.408, 1.028], [5.932, 10.142, 8.95], [3.458, 5.42, 0.711], [7.962, 9.55, 10.474], [4.549, 7.948, 1.872], [3.696, 3.026, 6.487], [2.049, 1.592, 3.625], [5.513, 10.13, 0.653], [6.615, 9.649, 6.095], [8.51, 4.437, 8.045], [4.069, 6.974, 8.737], [10.0, 10.681, 0.324], [1.454, 9.468, 5.364], [6.045, 10.049, 3.109], [9.116, 10.161, 6.581], [8.081, 5.866, 4.708], [2.596, 5.31, 7.255], [10.305, 8.668, 9.674], [8.64, 3.007, 6.082], [5.896, 7.95, 10.256], [4.179, 4.564, 9.232], [8.819, 10.444, 2.752], [9.633, 7.923, 5.174]], "Si": [[3.109, 9.678, 5.81], [6.282, 0.846, 8.666], [6.463, 2.305, 0.536], [8.508, 6.046, 8.65], [2.847, 5.666, 8.851], [0.185, 7.428, 8.927], [5.044, 4.469, 4.065], [0.492, 2.634, 1.085], [0.21, 4.903, 10.15], [4.544, 4.404, 10.832], [8.938, 5.195, 3.437], [1.135, 2.971, 8.867], [3.007, 8.266, 8.922], [10.082, 0.226, 1.922], [3.11, 6.915, 4.524], [9.046, 6.472, 5.838], [6.545, 6.496, 9.992], [7.35, 0.17, 3.108], [7.616, 0.0, 6.21], [6.798, 5.082, 1.554], [2.233, 3.232, 3.524], [1.443, 8.163, 6.43], [3.44, 1.558, 7.378], [4.078, 6.339, 1.944], [0.589, 5.405, 5.037], [9.467, 9.132, 0.065], [8.412, 2.653, 2.074], [0.963, 5.417, 2.188], [1.995, 0.453, 2.423], [3.029, 4.443, 5.986], [7.683, 2.764, 4.807], [6.362, 9.452, 10.35], [9.69, 3.849, 7.016], [9.268, 6.574, 0.845], [9.519, 8.613, 6.728], [4.787, 9.575, 2.056]]}}, "run_times": ["melt and quench on the learned potential PET-MAD-S 1.6 (with VASP's single points, to correct its pressure), 6 runs (99 to 104 atoms): 4,531 to 8,458 s each on 4 vCPUs (AMD EPYC, Intel Xeon).", "r²SCAN+rVV10 relaxation in VASP, 6 runs (99 to 104 atoms): 213 to 1,697 s each on 16 vCPUs (AMD EPYC).", "r²SCAN response to a field in VASP, 4 runs (99 to 104 atoms): 827 to 1,804 s each on 16 vCPUs (AMD EPYC).", "r²SCAN+rVV10 force constants in VASP, 4 runs (99 to 104 atoms): 442 to 691 s each on 16 vCPUs (AMD EPYC, Intel Xeon).", "r²SCAN+rVV10 elastic constants in VASP, 6 runs (99 to 104 atoms): 800 to 1,397 s each on 16 vCPUs (AMD EPYC, Intel Xeon).", "HSE06 levels in VASP, 4 runs (99 to 104 atoms): 191 to 208 s each on 16 vCPUs (AMD EPYC, Intel Xeon).", "r²SCAN optical spectrum in VASP, 4 runs (99 to 104 atoms): 741 to 938 s each on 16 vCPUs (AMD EPYC)."]}